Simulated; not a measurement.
{"formula": "Li2TlCrF8", "space_group": "Cmmm", "property": "magnetocrystalline anisotropy and orbital moments", "method": {"name": "r²SCAN with spin–orbit coupling, in the projected form, by second variation", "program": "dft", "known_error": "On insulators with first-row d³ or high-spin d⁵ ions in our tests, it missed the measured anisotropy by up to 0.35 meV per magnetic atom. On eight of those in the DFT code, second variation missed by up to 0.13 meV, which was half of that crystal's measured value, and gave the wrong sign for one with a tiny anisotropy. r²SCAN has no unique form for spins that can tilt. On 60 random magnets with small cells, in the DFT code but with older PAW data and coarser k-meshes, the spin–orbit part in its multicollinear form, which we trust less, differed from the projected form's by a median of 21%, and had the other sign for 6. In the projected form, second variation came within 10% of self-consistent runs for 56 of the 58 of those that had both."}, "notes": ["These values belong to the calculated collinear order, which may well not be the real one, and another order would have others.", "With so heavy an element, second variation can be a third off a self-consistent result.", "The anisotropy is for 0 K, and includes the dipolar energy. We haven't tested the orbital moments against measurements.", "The remaining notes are on the crystal's structure and ground state.", "In our tests on five chlorides and bromides, the gap in r²SCAN with a U was up to 1.5 eV too narrow. We have tested no fluoride, whose gap may be several eV too narrow.", "r²SCAN+U can choose the wrong magnetic order, or give one to a crystal that really has none."], "caution": "Some of these results are doubtful; see the notes after them.", "structure": {"cell": {"a": 6.549, "b": 6.542, "c": 6.555}, "sites": [["Li", "4k", 0, 0, 0.2809], ["Tl", "2b", 0.5, 0, 0], ["Cr", "2c", 0.5, 0, 0.5], ["F", "4g", 0.1858, 0, 0], ["F", "4h", 0.2111, 0, 0.5], ["F", "8n", 0, 0.3018, 0.2814]], "relaxed_in": "r²SCAN+U (U = 1 eV on Cr)", "starting_structure": "a calculated one from the Alexandria database"}, "values": {"anisotropy_constant_MJ_per_m3": 0.037, "anisotropy_energy_meV_per_magnetic_atom": 0.032, "easy_axis": "b", "hard_axis": "c", "direction_is_clear_of_the_known_error": false, "spin_magnetisation_T": 0.25, "orbital_moments_μB": {"spins along b": {"Cr": -0.026}, "spins along a": {"Cr": -0.029}}}, "ground_state": {"method": "r²SCAN+U", "program": "dft", "energy_above_hull_meV_per_atom": 31, "magnetic_order": "ferromagnetic", "kind_of_order_is_decided_in_this_method": false}, "notes_on_the_results": {"notes": ["Spin–orbit coupling is added to the collinear state by second variation. In r²SCAN the spin moments within atomic spheres are Cr 2.37 μB. This calculation leaves out the U, so its moments and gap differ from the ground state's. Without spin–orbit coupling, and on a rough k-mesh, the gap is about 1.5 eV.", "The easiest direction comes out as b. Spins along a cost 0.0321 meV per magnetic atom more, and along c, the hardest, 0.0751. The barrier between the first two is K = 0.0366 MJ/m³. K is less than semilocal functionals usually miss by in an insulator, so which direction is easier isn't settled.", "In meV per magnetic atom, the energy along a less that along b is made of +0.0345 from spin–orbit coupling in second variation and −0.0024 from the dipolar fields between the atoms (without a sample's shape). Half the change in each element's spin–orbit energy is Li +0.0000, Tl −0.0031, Cr +0.0302, F +0.0076. That splits what two elements cause together equally between them, and would add up to the first part if second order were exact.", "Orbital moments are means over a site's atoms, projected on orthogonalised (Löwdin) atomic orbitals, in second variation, and positive where parallel to the atom's spin.", "The anisotropy field 2|K|/M would be 0.370 T and the hardness 0.86, but no field, magnetic hardness or energy product is given as a value, since K's sign isn't settled.", "The dipolar part is summed over the spin density of the run without spin–orbit coupling. It leaves out each atom's field on itself, taking an atom to be all the points that lie nearest to it. With touching spheres as the atoms, it would be +0.0023 meV per magnetic atom, in place of −0.0024.", "In its projected form, r²SCAN sees the spin density only along the direction that is being tested, so a tilt of the spins away from that direction has no exchange field.", "The finest k-mesh has 512 points, with a smearing of 0.05 eV. The directions are compared by their free energies at that smearing. The PAW data and the cutoff, of 627 eV, are the defaults of the DFT code.", "The remaining notes are on the crystal's structure and ground state.", "The magnetic order is undecided, since the lowest states are too close to rank with confidence.", "The gap depends on the order: in r²SCAN+U and on the same k-points, another state, with opposed spins and no net moment, has a gap that is 0.13 eV wider."]}, "run_times": {"this_property": ["r²SCAN single point (12 atoms, 64 k-points, spin-polarised): 14 s on 4 vCPUs (Intel Xeon).", "NumPy and SciPy, dipolar sum over the spin density: 8 s on 4 vCPUs (Intel Xeon).", "r²SCAN single point with force-theorem magnetic anisotropy, continued from the converged state, 2 runs (12 atoms, 64 k-points, spin-polarised): 26 s and 80 s (512-point k-mesh for the non-self-consistent bands) on 4 vCPUs (Intel Xeon).", "Together these used 8.5 vCPU-minutes."]}}